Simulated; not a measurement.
{"material": "amorphous Al₀.₉Nb₀.₁O₁.₆ on monolayer MoS₂", "family": "amorphous insulators on monolayer channels", "design": {"channel": "MoS2", "host": "Al", "guest": "Nb", "share": 0.1, "nitrogen": 0}, "what": "one periodic stack of amorphous Al₀.₉Nb₀.₁O₁.₆ and monolayer MoS₂, with two interfaces", "formula": "Al45Mo12Nb5H8O84S24", "method": "A stack is periodic, with one perfect trigonal prismatic sheet of 12 formula units between the two faces of a film of the insulator. The film was melted and quenched alone by the learned potential PET-MAD, with every mass set to 25 u, and four hydrogens on each face, which extra anions balance (two H₂O in an oxide). Restraints kept it within 21 Å, the anions apart, and each hydrogen on an anion near its face. That potential, with D3's dispersion, laid the sheet on the film and set the stack's height. Then r²SCAN+rVV10 relaxed its atoms for up to about eight steps at Γ, and r²SCAN at one other k-point lined up the sheet and the film's middle by the potentials at their atoms. The insulator's edges are medians over 6 cells of the glass alone, which PET-MAD quenched and r²SCAN relaxed. They are from PBE0 with 1/ε∞ of exact exchange, in one snapshot of PET-MAD's zero-point and 300 K vibrations. The sheet is cut from the 2H crystal, as r²SCAN+rVV10 relaxes that. Its edges are the free sheet's in HSE06, each moved as spin–orbit coupling moves r²SCAN's. The code is our DFT code, but for the crystal, the spin–orbit shifts and the glass's ε∞, which are VASP's.", "check_against_measurements": {"summary": "This method failed its check, against 20 barriers for holes by photoemission on MoS₂ and WS₂ of one or more layers. A change of insulator was 1.31 eV off (root mean square), where 0.5 was allowed and predicting no change gives 1.28. The values were 1.0 eV off, and the worst, one each of TiO₂ and ZnO, 2.5 eV. Three changes of channel on silica were 0.95 eV off, against 0.57. Six conduction edges by internal photoemission were from 0.4 eV too low to 1.4 eV too high. These figures are from before hydrogen was tethered to the anions in the melt. The channel's gap, which the barrier for electrons subtracts, is unchecked, as are the density, the permittivity and the bonds.", "properties": {}}, "caveats": ["The barriers rest on the dipoles of the film's faces, which the potential and the assumed amount of hydrogen set, and the standard errors leave that out. The potential feels no long-range field, and nothing keeps a film unpolarised. So a stack's barriers are for the film's middle, between faces whose own can differ by 2 eV. An insulator that is grown on a sheet may meet it quite differently, and its screening of the sheet's gap isn't included.", "A stack has a gap if r²SCAN gives it over 0.3 eV at its one k-point. The others are averaged in, and the mean is unsound if they are the majority.", "By our own rule, a cell is partly crystallised if its cations' strongest Bragg peak is over half a perfect crystal's. Glassy ones have 0.15 to 0.4 of it, and some lie between.", "The hybrid's gaps of these glasses can miss those of real films by about 2 eV either way. Silica's is 9.9 eV against a measured 8.9 (Afanas'ev and Stesmans, 2000).", "The quick quench leaves defects in some films, such as molecules of water, or silicon with under four anions."], "against_photoemission": "This very pair wasn't compared. In the check's Al₂O₃ on monolayer MoS₂, the insulator's conduction edge over the channel's valence edge is 0.31 eV above one group's measured value, and the barrier for holes is 0.61 eV below one group's measured value. In the check's Al₂O₃ on multilayer MoS₂, the barrier for holes is within 0.1 eV of the median of 2 series of measurements (whose values span 0.0 eV). This design may miss by another amount.", "this_stack": {"electron_barrier_ev": 1.313, "hole_barrier_ev": 3.521, "r2scan_gap_at_one_k_point_ev": 1.74}, "mean_of_all_stacks": {"electron_barrier_ev": 1.982, "hole_barrier_ev": 2.853, "percent_with_a_gap": 100.0}, "partly_crystallised": false, "strongest_bragg_peak_of_the_cations": 0.16, "closest_pair_across_without_hydrogen": {"atoms": "S–O", "angstrom": 2.8}, "hydrogens_on_no_anion": 0, "oxygens_with_two_or_more_hydrogens": 1, "quench_ps": 14.7, "structure_from_learned_potential": {"lattice_angstrom": [[11.0, 0.0, 0.0], [-5.5, 9.526, 0.0], [0.0, 0.0, 26.807]], "sites_fractional": [["Mo", 0.154, 0.6764, 0.059], ["S", 0.8209, 0.3436, 0.0019], ["S", 0.8194, 0.343, 0.1171], ["Mo", 0.3199, 0.0094, 0.0586], ["S", 0.9873, 0.6771, 0.0011], ["S", 0.9876, 0.6772, 0.117], ["Mo", 0.1535, 0.1751, 0.0591], ["S", 0.821, 0.8438, 0.0013], ["S", 0.8202, 0.8425, 0.1172], ["Mo", 0.32, 0.5094, 0.0586], ["S", 0.9859, 0.1749, 0.0021], ["S", 0.987, 0.1761, 0.1174], ["Mo", 0.4865, 0.8426, 0.0586], ["S", 0.1528, 0.5088, 0.001], ["S", 0.1547, 0.5104, 0.117], ["Mo", 0.4863, 0.3433, 0.0581], ["S", 0.1527, 0.0087, 0.0009], ["S", 0.1542, 0.0094, 0.1171], ["Mo", 0.6532, 0.6765, 0.0589], ["S", 0.3188, 0.3423, 0.0007], ["S", 0.3205, 0.3435, 0.1166], ["Mo", 0.8193, 0.0085, 0.0596], ["S", 0.4866, 0.676, 0.0009], ["S", 0.486, 0.6761, 0.1165], ["Mo", 0.6527, 0.176, 0.0589], ["S", 0.3202, 0.8425, 0.0006], ["S", 0.321, 0.8437, 0.1165], ["Mo", 0.8207, 0.5105, 0.0591], ["S", 0.487, 0.1763, 0.0003], ["S", 0.486, 0.1784, 0.1158], ["Mo", 0.9873, 0.8432, 0.0592], ["S", 0.6543, 0.5105, 0.001], ["S", 0.6527, 0.5094, 0.1168], ["Mo", 0.9872, 0.343, 0.0595], ["S", 0.654, 0.0095, 0.0011], ["S", 0.652, 0.0094, 0.117], ["Al", 0.7635, 0.9875, 0.5063], ["O", 0.8442, 0.4534, 0.5781], ["Nb", 0.4443, 0.8426, 0.3292], ["Al", 0.4974, 0.0147, 0.5389], ["O", 0.9566, 0.3433, 0.4735], ["Al", 0.7215, 0.8175, 0.3454], ["O", 0.0706, 0.698, 0.7483], ["Al", 0.0276, 0.7372, 0.4685], ["O", 0.7829, 0.6649, 0.6062], ["Al", 0.4546, 0.6738, 0.5341], ["Al", 0.7928, 0.9756, 0.8037], ["O", 0.1658, 0.7204, 0.2229], ["O", 0.019, 0.0746, 0.6412], ["O", 0.5874, 0.3675, 0.7538], ["O", 0.4958, 0.0802, 0.7739], ["Al", 0.3202, 0.2466, 0.305], ["O", 0.0801, 0.3999, 0.5712], ["O", 0.3032, 0.166, 0.628], ["Al", 0.4442, 0.2951, 0.6639], ["Al", 0.4315, 0.3921, 0.5156], ["O", 0.3978, 0.2222, 0.5282], ["O", 0.1536, 0.3994, 0.4019], ["O", 0.8249, 0.8456, 0.7718], ["Al", 0.516, 0.2784, 0.3697], ["O", 0.7739, 0.0584, 0.7325], ["O", 0.3152, 0.6838, 0.5757], ["O", 0.7244, 0.3747, 0.4746], ["O", 0.7753, 0.3228, 0.7279], ["Al", 0.6378, 0.2441, 0.7743], ["Al", 0.4002, 0.6753, 0.766], ["O", 0.1023, 0.0185, 0.5493], ["O", 0.4948, 0.0984, 0.2116], ["O", 0.8473, 0.6113, 0.7014], ["Al", 0.4872, 0.9277, 0.7912], ["Nb", 0.1485, 0.0676, 0.6851], ["O", 0.5919, 0.9199, 0.5449], ["Al", 0.6821, 0.3654, 0.5376], ["O", 0.4215, 0.5719, 0.3795], ["O", 0.4799, 0.5729, 0.7674], ["O", 0.3875, 0.947, 0.2969], ["O", 0.6142, 0.9922, 0.6408], ["O", 0.0728, 0.0739, 0.7447], ["Al", 0.5333, 0.0209, 0.4306], ["Al", 0.6421, 0.9215, 0.6988], ["O", 0.612, 0.4792, 0.5407], ["O", 0.1207, 0.1599, 0.8973], ["O", 0.335, 0.7626, 0.809], ["O", 0.4101, 0.8604, 0.3996], ["Al", 0.0335, 0.6848, 0.6819], ["Al", 0.1515, 0.4669, 0.6968], ["O", 0.5125, 0.4063, 0.8439], ["O", 0.4325, 0.4519, 0.4552], ["Al", 0.6823, 0.5318, 0.8677], ["O", 0.6861, 0.8126, 0.6657], ["O", 0.3332, 0.2443, 0.7166], ["Al", 0.8775, 0.8385, 0.4187], ["O", 0.9068, 0.132, 0.5443], ["O", 0.6843, 0.6767, 0.8931], ["O", 0.5502, 0.6831, 0.5932], ["O", 0.1025, 0.8826, 0.684], ["O", 0.2679, 0.4693, 0.6545], ["O", 0.2482, 0.1029, 0.266], ["O", 0.4862, 0.2363, 0.3067], ["Al", 0.0701, 0.0442, 0.4825], ["O", 0.2231, 0.5664, 0.7498], ["O", 0.7815, 0.4694, 0.9001], ["O", 0.4883, 0.8316, 0.7323], ["O", 0.1686, 0.7595, 0.5101], ["O", 0.1218, 0.6497, 0.4308], ["O", 0.795, 0.8852, 0.5664], ["O", 0.4178, 0.9594, 0.4812], ["O", 0.7859, 0.5898, 0.8114], ["O", 0.7424, 0.278, 0.8266], ["Al", 0.0497, 0.4643, 0.4201], ["Al", 0.0785, 0.2195, 0.7728], ["O", 0.8963, 0.6982, 0.5218], ["O", 0.6122, 0.7019, 0.5003], ["O", 0.3717, 0.6783, 0.2943], ["O", 0.5691, 0.4786, 0.6691], ["Al", 0.9636, 0.0293, 0.5799], ["O", 0.8492, 0.9569, 0.8692], ["Al", 0.6471, 0.87, 0.603], ["Al", 0.9122, 0.6393, 0.58], ["Al", 0.9543, 0.405, 0.611], ["O", 0.1447, 0.2267, 0.4864], ["Al", 0.7241, 0.6798, 0.5415], ["O", 0.0736, 0.7154, 0.6113], ["O", 0.5934, 0.2694, 0.6572], ["Al", 0.6562, 0.1687, 0.627], ["O", 0.8751, 0.6695, 0.4282], ["Al", 0.7752, 0.4913, 0.4162], ["O", 0.036, 0.3013, 0.7234], ["O", 0.6371, 0.4528, 0.3787], ["Al", 0.2246, 0.7783, 0.5713], ["O", 0.8382, 0.247, 0.642], ["Al", 0.156, 0.6489, 0.7919], ["Nb", 0.4298, 0.39, 0.7823], ["O", 0.3399, 0.4042, 0.2883], ["Nb", 0.9043, 0.734, 0.7727], ["Nb", 0.8797, 0.3925, 0.8693], ["Al", 0.2936, 0.768, 0.4582], ["Al", 0.3068, 0.3932, 0.4044], ["Al", 0.9624, 0.1404, 0.8809], ["O", 0.3525, 0.4779, 0.5467], ["O", 0.0732, 0.9107, 0.448], ["Al", 0.7827, 0.2672, 0.444], ["O", 0.6349, 0.9113, 0.3275], ["Al", 0.0406, 0.287, 0.5143], ["O", 0.8828, 0.9591, 0.4697], ["O", 0.6235, 0.1865, 0.5623], ["Al", 0.702, 0.4304, 0.7001], ["Al", 0.8574, 0.2294, 0.7087], ["Al", 0.5194, 0.6407, 0.4379], ["O", 0.2433, 0.3222, 0.7985], ["O", 0.5829, 0.1796, 0.4028], ["O", 0.6792, 0.7635, 0.4089], ["O", 0.0385, 0.5292, 0.8351], ["O", 0.8736, 0.4064, 0.3978], ["O", 0.7027, 0.0798, 0.461], ["O", 0.0381, 0.5162, 0.6652], ["O", 0.9404, 0.1539, 0.8143], ["O", 0.3934, 0.6876, 0.4733], ["Al", 0.2575, 0.5035, 0.593], ["Al", 0.432, 0.5632, 0.3141], ["Al", 0.6403, 0.6442, 0.6419], ["O", 0.6254, 0.6567, 0.3086], ["O", 0.3386, 0.2644, 0.3745], ["O", 0.6236, 0.9243, 0.8194], ["O", 0.0491, 0.8394, 0.8199], ["Al", 0.4006, 0.0939, 0.2636], ["O", 0.92, 0.2681, 0.9024], ["O", 0.8969, 0.894, 0.357], ["O", 0.3428, 0.9646, 0.5767], ["Al", 0.2836, 0.0932, 0.5676], ["H", 0.4916, 0.0129, 0.2021], ["H", 0.2137, 0.6882, 0.2447], ["H", 0.6513, 0.5895, 0.322], ["H", 0.1424, 0.7776, 0.2434], ["H", 0.7912, 0.8678, 0.8865], ["H", 0.6094, 0.666, 0.9145], ["H", 0.1955, 0.2443, 0.9113], ["H", 0.0385, 0.898, 0.8446]]}, "structure_after_r2scan": {"lattice_angstrom": [[11.0, 0.0, 0.0], [-5.5, 9.526, 0.0], [0.0, 0.0, 26.807]], "sites_fractional": [["Mo", 0.1179, 0.6566, 0.06], ["S", 0.7845, 0.3226, 0.0021], ["S", 0.7838, 0.3227, 0.1183], ["Mo", 0.2845, 0.9897, 0.0594], ["S", 0.9518, 0.6569, 0.0017], ["S", 0.9509, 0.6557, 0.1183], ["Mo", 0.1181, 0.1556, 0.0601], ["S", 0.7848, 0.8232, 0.0023], ["S", 0.7841, 0.8223, 0.1184], ["Mo", 0.2842, 0.49, 0.0599], ["S", 0.951, 0.1549, 0.0024], ["S", 0.9515, 0.1562, 0.1184], ["Mo", 0.4513, 0.823, 0.0595], ["S", 0.1173, 0.4899, 0.0017], ["S", 0.1179, 0.4899, 0.1184], ["Mo", 0.4513, 0.3231, 0.0593], ["S", 0.1173, 0.989, 0.0016], ["S", 0.1187, 0.9894, 0.1185], ["Mo", 0.6176, 0.6558, 0.0599], ["S", 0.2843, 0.3234, 0.002], ["S", 0.2852, 0.3233, 0.118], ["Mo", 0.7842, 0.9894, 0.0603], ["S", 0.4514, 0.6561, 0.0014], ["S", 0.451, 0.6564, 0.118], ["Mo", 0.6171, 0.1564, 0.0598], ["S", 0.2843, 0.8226, 0.0014], ["S", 0.2855, 0.8237, 0.1178], ["Mo", 0.7846, 0.4897, 0.0597], ["S", 0.4512, 0.1564, 0.0009], ["S", 0.4497, 0.1571, 0.1172], ["Mo", 0.9517, 0.8229, 0.0602], ["S", 0.6184, 0.49, 0.0014], ["S", 0.6175, 0.4889, 0.1181], ["Mo", 0.9511, 0.323, 0.0601], ["S", 0.6185, 0.9901, 0.0015], ["S", 0.6169, 0.9897, 0.118], ["Al", 0.7703, 0.9899, 0.5046], ["O", 0.8522, 0.4574, 0.5758], ["Nb", 0.4533, 0.8467, 0.3268], ["Al", 0.5056, 0.0169, 0.5377], ["O", 0.9633, 0.3448, 0.4716], ["Al", 0.7315, 0.823, 0.3448], ["O", 0.0764, 0.6984, 0.7428], ["Al", 0.036, 0.7402, 0.4669], ["O", 0.7899, 0.6655, 0.6056], ["Al", 0.4604, 0.6741, 0.5333], ["Al", 0.8075, 0.9536, 0.8252], ["O", 0.1147, 0.7666, 0.2216], ["O", 0.0257, 0.0826, 0.6389], ["O", 0.5881, 0.3669, 0.7527], ["O", 0.5147, 0.0856, 0.7776], ["Al", 0.3366, 0.2497, 0.3026], ["O", 0.0868, 0.4022, 0.57], ["O", 0.3097, 0.1693, 0.6265], ["Al", 0.4493, 0.2966, 0.6631], ["Al", 0.4366, 0.3926, 0.515], ["O", 0.4022, 0.2222, 0.5265], ["O", 0.161, 0.4003, 0.4004], ["O", 0.8586, 0.8477, 0.7886], ["Al", 0.5247, 0.2823, 0.3705], ["O", 0.775, 0.0747, 0.7277], ["O", 0.3219, 0.6851, 0.575], ["O", 0.7345, 0.3787, 0.4736], ["O", 0.7843, 0.3377, 0.7266], ["Al", 0.6503, 0.2525, 0.7742], ["Al", 0.4019, 0.6802, 0.7674], ["O", 0.108, 0.0191, 0.5483], ["O", 0.5431, 0.1352, 0.2119], ["O", 0.8503, 0.6201, 0.7025], ["Al", 0.5113, 0.9345, 0.7933], ["Nb", 0.1524, 0.0721, 0.6829], ["O", 0.5993, 0.9215, 0.5431], ["Al", 0.69, 0.368, 0.5363], ["O", 0.4311, 0.5721, 0.3783], ["O", 0.4772, 0.5722, 0.7683], ["O", 0.4059, 0.9526, 0.2905], ["O", 0.6164, 0.9923, 0.6385], ["O", 0.0697, 0.0741, 0.7412], ["Al", 0.5393, 0.0216, 0.4293], ["Al", 0.6513, 0.9289, 0.698], ["O", 0.6178, 0.4798, 0.54], ["O", 0.1505, 0.188, 0.8975], ["O", 0.3503, 0.777, 0.811], ["O", 0.4147, 0.8637, 0.3973], ["Al", 0.0389, 0.6908, 0.6782], ["Al", 0.1545, 0.4763, 0.7], ["O", 0.5141, 0.404, 0.842], ["O", 0.4358, 0.4524, 0.4549], ["Al", 0.6833, 0.5273, 0.8662], ["O", 0.6948, 0.8178, 0.6653], ["O", 0.3355, 0.2452, 0.7151], ["Al", 0.8858, 0.8407, 0.418], ["O", 0.9113, 0.1336, 0.5427], ["O", 0.6886, 0.6775, 0.8868], ["O", 0.559, 0.6861, 0.5925], ["O", 0.1103, 0.8882, 0.6801], ["O", 0.2669, 0.4739, 0.656], ["O", 0.2738, 0.1109, 0.2611], ["O", 0.5019, 0.2412, 0.3077], ["Al", 0.0777, 0.0462, 0.4814], ["O", 0.2262, 0.5824, 0.7514], ["O", 0.7868, 0.4743, 0.9003], ["O", 0.5026, 0.8364, 0.7342], ["O", 0.1759, 0.7613, 0.5087], ["O", 0.1286, 0.6504, 0.4294], ["O", 0.8014, 0.8862, 0.5653], ["O", 0.4251, 0.9594, 0.4801], ["O", 0.7958, 0.5767, 0.8103], ["O", 0.7622, 0.2882, 0.8248], ["Al", 0.0563, 0.465, 0.4182], ["Al", 0.0702, 0.2116, 0.7737], ["O", 0.9019, 0.7024, 0.52], ["O", 0.6172, 0.7008, 0.4994], ["O", 0.383, 0.6807, 0.294], ["O", 0.5739, 0.4818, 0.6686], ["Al", 0.9692, 0.0316, 0.5782], ["O", 0.8586, 0.9775, 0.8904], ["Al", 0.654, 0.873, 0.6019], ["Al", 0.919, 0.6428, 0.5774], ["Al", 0.9612, 0.4089, 0.6094], ["O", 0.1502, 0.2281, 0.4865], ["Al", 0.7297, 0.6819, 0.5411], ["O", 0.08, 0.7186, 0.6089], ["O", 0.598, 0.2713, 0.6563], ["Al", 0.6608, 0.1703, 0.6259], ["O", 0.8846, 0.673, 0.4266], ["Al", 0.7847, 0.4948, 0.4151], ["O", 0.0382, 0.3101, 0.727], ["O", 0.6424, 0.4564, 0.3803], ["Al", 0.2324, 0.7805, 0.5698], ["O", 0.8433, 0.2526, 0.6401], ["Al", 0.165, 0.681, 0.7965], ["Nb", 0.4271, 0.3878, 0.7812], ["O", 0.3572, 0.4079, 0.2864], ["Nb", 0.9153, 0.7215, 0.7727], ["Nb", 0.8921, 0.4053, 0.8692], ["Al", 0.3003, 0.7689, 0.4563], ["Al", 0.3145, 0.3945, 0.4027], ["Al", 0.9869, 0.1624, 0.8883], ["O", 0.3602, 0.4792, 0.5478], ["O", 0.0827, 0.9141, 0.4469], ["Al", 0.7884, 0.2687, 0.442], ["O", 0.6438, 0.9164, 0.3281], ["Al", 0.0461, 0.2892, 0.5132], ["O", 0.89, 0.9601, 0.4689], ["O", 0.6303, 0.1891, 0.5609], ["Al", 0.7042, 0.4349, 0.6997], ["Al", 0.8642, 0.2428, 0.7069], ["Al", 0.5271, 0.6415, 0.437], ["O", 0.2409, 0.3178, 0.7963], ["O", 0.5924, 0.1829, 0.4029], ["O", 0.6867, 0.7662, 0.4081], ["O", 0.0514, 0.5414, 0.8364], ["O", 0.8805, 0.4083, 0.3961], ["O", 0.7094, 0.0814, 0.4597], ["O", 0.04, 0.5191, 0.664], ["O", 0.9474, 0.1366, 0.8212], ["O", 0.3996, 0.6884, 0.4722], ["Al", 0.2629, 0.5048, 0.5937], ["Al", 0.4442, 0.5665, 0.3129], ["Al", 0.649, 0.6492, 0.6417], ["O", 0.6371, 0.6653, 0.3065], ["O", 0.3466, 0.2656, 0.3728], ["O", 0.6387, 0.9149, 0.822], ["O", 0.0873, 0.7992, 0.8183], ["Al", 0.4303, 0.1083, 0.2607], ["O", 0.9408, 0.2902, 0.9038], ["O", 0.9064, 0.8977, 0.3565], ["O", 0.3504, 0.9665, 0.5753], ["Al", 0.2894, 0.0939, 0.5664], ["H", 0.5935, 0.0848, 0.2112], ["H", 0.1861, 0.7502, 0.2356], ["H", 0.6689, 0.5996, 0.3152], ["H", 0.1328, 0.8546, 0.236], ["H", 0.8278, 0.9067, 0.9164], ["H", 0.6075, 0.6808, 0.898], ["H", 0.2228, 0.257, 0.9183], ["H", 0.0832, 0.8268, 0.8526]]}, "definitions": "The barrier for holes is the channel's valence edge less the insulator's, and that for electrons is the insulator's conduction edge less the channel's. By our own rule, the glass's valence edge passes over one filled level for every 20 anions, which in oxides usually puts it 0.2 to 0.7 eV under the highest, and with nitrogen can put it further. Its conduction edge passes over up to as many empty levels that are spread over fewer than ten atoms.", "run_times": ["r²SCAN and HSE06 on the channel in our DFT code, 2 runs (3 to 12 atoms): 8 to 30 s each on 16 vCPUs (AMD EPYC, Intel Xeon).", "melt, quench and vibrations of the glass with PET-MAD, 6 runs (120 atoms): 2,654 to 5,078 s each on 4 vCPUs (AMD EPYC).", "r²SCAN relaxation of the glass in our DFT code, 6 runs (120 atoms): 116 to 517 s each on 16 vCPUs (AMD EPYC, Intel Xeon).", "levels of the glass in our DFT code, once with HSE06 and twice with dielectric-dependent PBE0, 6 runs (120 atoms): 138 to 268 s each on 16 vCPUs (AMD EPYC).", "melt and quench of the film with PET-MAD, 16 runs (142 atoms): 1,192 to 1,710 s each on 4 vCPUs (Intel Xeon).", "relaxation of the sheet on the film with PET-MAD and D3, 16 runs (178 atoms): 500 to 867 s each on 4 vCPUs (AMD EPYC).", "r²SCAN+rVV10 relaxation of the stack in our DFT code, 16 runs (178 atoms): 46 to 135 s each on 16 vCPUs (AMD EPYC, Intel Xeon)."]}